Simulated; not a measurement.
{"material": "amorphous SiO₂/largely crystalline HfO₂ with an oxide layer of 50% Al and 50% Dy, at 3.6×10¹⁴ cations/cm²", "family": "thinner and thicker dipole layers between amorphous silica and largely crystalline hafnia", "design": {"dopant": "Al", "codopant": "Dy", "share": 50, "cations": 4}, "added_cations_1e14_per_cm2": {"Al": 1.81, "Dy": 1.81}, "method": "Learned potentials made this structure. NEP89 quenched the two films, and PET-MAD relaxed them, and then, with every mass set to 25 u, melted the middle of the stack at 5000 K, held it at 3200 K for 4.5 ps, cooled it to 1400 K in 9 ps and then to 100 K, and relaxed it. r²SCAN in our DFT code at 500 eV (PAW, Γ point, dipole correction) then relaxed it for up to 12 steps, towards 0.12 eV/Å. Atoms tagged 0 stayed where the potentials put them, and those tagged 2 moved as one body. The undoped stacks' and crystalline oxides' values were calculated beforehand in our DFT code, with the same PAW files. A threshold shift is the vacuum step of a blank, which is the same stack with a layer of HfO₂, less this stack's. The learned potential is poor for open 4f shells, so it melted Y in place of Dy, and only the DFT relaxation tells the two apart. There Dy is trivalent, with its 4f electrons held in the core, so their levels are left out of the gap. The blank's layer has as many cations as this one. What HSE06 adds to the blank is taken from a blank with eight. No cell was tested for whether bonds still join the silica to the hafnia.", "check_against_measurements": "At this dose the method failed its check. With La, Al and Y, mean shifts from the blank were 0.165 V off, where predicting no shift gives 0.166, though the three came out in the measured order. From the stack with no layer, which wasn't the check's zero, they were 0.05 V off. The measured values were interpolated or scaled from other doses, and the other elements and quantities are unchecked at this one. Measured with Al alone, in other stacks: +40 mV for each 10¹⁴/cm² (Suarez-Segovia et al., IEEE Electron Device Letters), and +0.12 V for 0.56 nm of its oxide (Zheng et al., IEEE Transactions on Electron Devices, 2022). Measured with Dy alone, in other stacks: about −0.25 V from a 1 nm cap, of which an unknown share reached the interface (Van Elshocht et al., Journal of Vacuum Science and Technology B 27, 209, 2009).", "limits": "There is no silicon channel, gate metal or fixed charge, and the layer was put at the interface by hand. The potentials have no explicit long-range electrostatics. PET-MAD's energies favour large dipoles more than r²SCAN's do, so it probably exaggerates differences between layers. The slab's free faces can set its gap. The melt's height is fixed by an assumed volume for each oxide, which the added thickness mostly repeats.", "note": "This is one small glass. Its step scatters from glass to glass by 0.6 to 1.2 V, depending on the layer, so only the mean of many is a prediction. A state's shares are as our DFT code divides it among the atoms, and another division would give other shares.", "caution": "Some of these results are doubtful; see the notes after them.", "zero_of_the_shifts": "The blank only adds HfO₂ to HfO₂, which should shift nothing, yet its vacuum step lies 0.21 ± 0.05 V from that of the stack with no layer, for an unknown cause. So the zero of these shifts is unsure by about that much, and those from the blank were mostly more negative than the measured ones. This layer's mean shift is negative from the blank and positive from the stack with no layer, so the calculation doesn't show which way it moves a threshold.", "threshold_shift_of_all_cells_V": {"mean": -0.112, "standard_error": 0.088, "cells": 124, "mean_from_the_stack_with_no_layer": 0.103}, "r2SCAN": {"vacuum_step_hafnia_less_silica_eV": -0.344, "slab_gap_eV": 4.362, "highest_filled_state_shares": {"O": 0.95, "Si": 0.0, "Hf": 0.05, "Al": 0.0, "Dy": 0.0}, "lowest_empty_state_shares": {"O": 0.59, "Si": 0.11, "Hf": 0.22, "Al": 0.02, "Dy": 0.05}, "threshold_shift_V": -0.576, "largest_force_left_eV_per_angstrom": 0.063, "dopants": {"Al": {"effective_coordination_number": 3.96, "oxygen_bond_angstrom": 1.775, "share_of_its_oxygens_on_Si": 0.38, "share_of_its_oxygens_on_Hf": 0.62}, "Dy": {"effective_coordination_number": 4.26, "oxygen_bond_angstrom": 2.192, "share_of_its_oxygens_on_Si": 0.62, "share_of_its_oxygens_on_Hf": 0.5}}, "Si_O_Si_bridges": 43, "oxygens_on_one_Si": 10, "O_O_bonds": 0}, "structure_from_the_learned_potentials": {"cell_angstrom": [10.5, 10.5, 28.0], "elements": "O Si O Si O O O O O O Si O Si O O O O Si O Si O O O Si O O Si O O O O Si Si Si O O Si O Si O O O O O O O Si Si Si O Si O Si Si O Si O O O O Si O Si Si O O O O O O Si O O Hf O O Hf Hf Hf Hf O Hf O O Hf O Hf Hf Hf Hf O Hf O O O Hf O O Hf Hf O O O O O O O O O O O Hf Hf O O O O O Hf O Hf Hf O Hf Hf O O O Hf O O O O O O O Hf O O O O O O O O O O O Al O Al Dy Dy O", "tags": "0111001110100100101001000110011000001110001100011101000001111011111110112112122221121222211112211221122221221212112122212112111222211211111212111111111111", "positions_angstrom": [[3.092, 1.121, 7.781], [8.068, 10.184, 15.297], [5.21, 5.988, 10.162], [4.217, 10.431, 12.282], [2.183, 6.984, 5.989], [3.866, 6.94, 8.03], [1.814, 2.245, 9.757], [0.284, 6.67, 10.746], [6.595, 0.244, 14.829], [9.058, 6.115, 8.699], [1.68, 9.745, 11.156], [5.565, 9.463, 7.622], [1.804, 0.98, 8.746], [0.424, 4.429, 9.312], [3.583, 2.873, 5.966], [0.832, 9.074, 6.628], [9.794, 2.216, 10.234], [8.568, 6.41, 7.188], [1.771, 10.088, 9.58], [7.041, 9.083, 8.184], [3.903, 4.361, 8.264], [1.66, 6.071, 12.758], [1.005, 6.893, 8.301], [4.42, 4.039, 6.749], [9.868, 6.897, 6.299], [4.965, 9.475, 11.198], [6.74, 1.388, 11.949], [9.535, 0.22, 5.62], [8.294, 2.97, 8.249], [7.805, 9.511, 16.763], [2.725, 0.304, 11.83], [8.001, 0.454, 6.152], [0.483, 0.132, 6.354], [3.167, 1.306, 6.175], [6.786, 10.088, 5.415], [8.024, 4.979, 6.566], [1.871, 6.691, 11.236], [6.37, 5.032, 12.359], [7.758, 4.246, 12.525], [7.524, 7.674, 7.43], [7.779, 2.079, 5.974], [0.487, 0.898, 7.801], [7.149, 8.987, 9.758], [8.731, 4.921, 13.626], [7.997, 10.326, 7.682], [5.934, 3.531, 6.956], [3.774, 6.914, 6.386], [8.336, 2.837, 9.897], [1.493, 4.438, 13.107], [6.128, 4.213, 15.157], [7.532, 3.424, 6.898], [4.336, 6.669, 12.669], [3.947, 5.738, 9.137], [5.308, 9.598, 6.025], [4.627, 8.132, 5.674], [0.841, 7.464, 6.777], [4.285, 0.281, 5.608], [7.102, 1.908, 10.448], [5.156, 1.288, 12.337], [7.278, 10.334, 12.019], [6.54, 9.079, 11.236], [4.343, 5.45, 5.921], [0.053, 5.998, 9.263], [5.591, 6.318, 11.757], [8.306, 4.106, 10.969], [0.849, 3.72, 11.809], [2.932, 3.82, 13.453], [2.695, 5.785, 10.202], [6.687, 7.585, 11.844], [1.712, 0.873, 5.543], [0.616, 3.162, 10.311], [7.347, 2.589, 12.998], [3.721, 3.032, 20.579], [2.816, 2.679, 15.07], [1.368, 1.415, 15.068], [8.922, 8.279, 22.533], [4.655, 10.206, 15.611], [10.218, 3.028, 22.161], [2.307, 8.28, 21.06], [4.97, 3.028, 22.163], [6.442, 10.028, 20.771], [6.679, 4.872, 16.948], [4.731, 8.236, 18.725], [8.971, 6.527, 20.576], [9.029, 9.747, 18.44], [8.921, 1.281, 22.533], [10.218, 6.527, 22.161], [10.22, 10.027, 22.162], [7.556, 1.278, 21.058], [1.084, 8.187, 16.701], [2.258, 8.332, 18.798], [1.611, 3.169, 18.385], [5.208, 6.039, 17.567], [8.97, 10.027, 20.576], [3.673, 8.281, 22.537], [6.25, 8.107, 17.447], [0.256, 9.71, 11.853], [3.672, 4.785, 22.537], [2.306, 4.781, 21.062], [3.474, 6.593, 18.399], [5.267, 10.354, 17.507], [0.863, 4.778, 22.584], [3.672, 1.281, 22.536], [8.922, 4.78, 22.534], [1.193, 6.53, 20.772], [10.275, 6.467, 16.189], [8.972, 3.028, 20.575], [6.115, 8.277, 22.581], [5.226, 8.252, 15.666], [6.444, 3.028, 20.772], [2.434, 1.288, 18.889], [4.97, 10.027, 22.162], [6.649, 2.346, 15.292], [7.629, 8.392, 18.978], [6.114, 1.278, 22.584], [7.651, 6.648, 16.95], [1.193, 3.028, 20.774], [1.193, 10.03, 20.773], [7.557, 4.778, 21.058], [6.917, 2.766, 17.197], [2.305, 1.279, 21.062], [9.328, 6.145, 18.122], [10.182, 7.95, 18.309], [7.556, 8.279, 21.058], [3.534, 9.987, 18.475], [2.494, 4.904, 18.988], [8.27, 1.13, 18.867], [3.721, 10.029, 20.578], [4.969, 6.527, 22.162], [6.442, 6.528, 20.771], [3.722, 6.531, 20.577], [7.733, 4.756, 18.853], [4.631, 1.8, 15.293], [0.864, 8.278, 22.585], [8.806, 1.168, 15.485], [0.008, 2.196, 17.479], [8.79, 3.001, 18.306], [4.045, 9.661, 13.698], [10.385, 4.455, 18.601], [0.864, 1.277, 22.585], [8.81, 9.184, 14.327], [6.114, 4.777, 22.583], [2.666, 6.89, 16.558], [2.596, 3.532, 16.759], [2.312, 8.222, 11.407], [0.672, 4.31, 14.485], [2.877, 9.714, 16.537], [0.006, 10.027, 16.935], [9.727, 5.033, 15.187], [1.306, 8.274, 14.654], [0.028, 1.082, 16.103], [10.247, 8.205, 13.221], [3.43, 7.478, 14.431], [8.78, 4.299, 16.476]]}, "structure_after_r2SCAN": {"cell_angstrom": [10.5, 10.5, 28.0], "elements": "O Si O Si O O O O O O Si O Si O O O O Si O Si O O O Si O O Si O O O O Si Si Si O O Si O Si O O O O O O O Si Si Si O Si O Si Si O Si O O O O Si O Si Si O O O O O O Si O O Hf O O Hf Hf Hf Hf O Hf O O Hf O Hf Hf Hf Hf O Hf O O O Hf O O Hf Hf O O O O O O O O O O O Hf Hf O O O O O Hf O Hf Hf O Hf Hf O O O Hf O O O O O O O Hf O O O O O O O O O O O Al O Al Dy Dy O", "tags": "0111001110100100101001000110011000001110001100011101000001111011111110112112122221121222211112211221122221221212112122212112111222211211111212111111111111", "positions_angstrom": [[3.092, 1.121, 7.781], [8.033, 9.82, 15.052], [5.25, 5.927, 10.092], [4.204, 10.306, 12.163], [2.183, 6.984, 5.989], [3.866, 6.94, 8.03], [1.829, 2.246, 9.737], [0.304, 6.589, 10.756], [6.572, -0.077, 14.616], [9.058, 6.115, 8.699], [1.638, 9.708, 11.116], [5.565, 9.463, 7.622], [1.804, 0.98, 8.746], [0.411, 4.4, 9.23], [3.583, 2.873, 5.966], [0.832, 9.074, 6.628], [9.799, 2.148, 10.161], [8.568, 6.41, 7.188], [1.771, 10.062, 9.543], [7.041, 9.083, 8.184], [3.903, 4.361, 8.264], [1.684, 5.928, 12.736], [1.005, 6.893, 8.301], [4.42, 4.039, 6.749], [9.868, 6.897, 6.299], [4.948, 9.37, 11.052], [6.726, 1.255, 11.82], [9.535, 0.22, 5.62], [8.294, 2.97, 8.249], [7.772, 9.132, 16.512], [2.713, 0.249, 11.767], [8.001, 0.454, 6.152], [0.483, 0.132, 6.354], [3.167, 1.306, 6.175], [6.786, 10.088, 5.415], [8.024, 4.979, 6.566], [1.914, 6.607, 11.252], [6.35, 4.92, 12.305], [7.723, 4.106, 12.464], [7.524, 7.674, 7.43], [7.779, 2.079, 5.974], [0.487, 0.898, 7.801], [7.187, 8.881, 9.737], [8.749, 4.744, 13.521], [7.997, 10.326, 7.682], [5.934, 3.531, 6.956], [3.774, 6.914, 6.386], [8.327, 2.745, 9.859], [1.52, 4.282, 13.017], [6.159, 3.881, 14.921], [7.532, 3.424, 6.898], [4.24, 6.512, 12.496], [3.947, 5.738, 9.137], [5.308, 9.598, 6.025], [4.627, 8.132, 5.674], [0.841, 7.464, 6.777], [4.285, 0.281, 5.608], [7.101, 1.772, 10.328], [5.148, 1.163, 12.211], [7.266, 10.217, 11.938], [6.516, 8.961, 11.188], [4.343, 5.45, 5.921], [0.058, 5.974, 9.248], [5.576, 6.204, 11.7], [8.262, 4.008, 10.907], [0.779, 3.692, 11.717], [2.944, 3.6, 13.253], [2.69, 5.741, 10.165], [6.641, 7.481, 11.818], [1.712, 0.873, 5.543], [0.588, 3.133, 10.233], [7.354, 2.428, 12.862], [3.696, 2.609, 20.316], [2.782, 2.343, 14.8], [1.357, 1.057, 14.802], [8.897, 7.855, 22.271], [4.67, 9.924, 15.45], [10.194, 2.604, 21.899], [2.282, 7.856, 20.798], [4.946, 2.604, 21.9], [6.417, 9.604, 20.509], [6.7, 4.501, 16.721], [4.714, 7.846, 18.43], [8.946, 6.104, 20.313], [8.997, 9.358, 18.192], [8.896, 0.857, 22.271], [10.193, 6.104, 21.899], [10.195, 9.603, 21.9], [7.531, 0.854, 20.795], [1.042, 7.803, 16.55], [2.237, 7.911, 18.544], [1.605, 2.765, 18.14], [5.205, 5.658, 17.288], [8.946, 9.603, 20.314], [3.648, 7.857, 22.274], [6.254, 7.686, 17.181], [0.203, 9.676, 11.775], [3.647, 4.361, 22.275], [2.281, 4.358, 20.799], [3.475, 6.19, 18.136], [5.223, 10.088, 17.338], [0.838, 4.355, 22.321], [3.647, 0.858, 22.273], [8.897, 4.356, 22.272], [1.168, 6.106, 20.51], [10.3, 6.108, 16.09], [8.947, 2.605, 20.312], [6.09, 7.854, 22.319], [5.249, 7.969, 15.425], [6.419, 2.604, 20.51], [2.386, 0.866, 18.635], [4.945, 9.604, 21.9], [6.628, 2.01, 15.068], [7.604, 7.984, 18.72], [6.089, 0.854, 22.322], [7.679, 6.254, 16.723], [1.168, 2.605, 20.512], [1.168, 9.606, 20.511], [7.532, 4.354, 20.795], [6.916, 2.393, 16.96], [2.28, 0.856, 20.799], [9.312, 5.771, 18.005], [10.156, 7.595, 18.157], [7.531, 7.855, 20.796], [3.512, 9.596, 18.236], [2.495, 4.497, 18.72], [8.254, 0.732, 18.606], [3.696, 9.606, 20.315], [4.944, 6.104, 21.899], [6.417, 6.104, 20.508], [3.697, 6.107, 20.315], [7.717, 4.363, 18.623], [4.607, 1.495, 15.064], [0.839, 7.855, 22.323], [8.825, 0.768, 15.221], [0.0, 1.824, 17.218], [8.786, 2.603, 18.064], [4.024, 9.466, 13.526], [10.376, 4.068, 18.398], [0.839, 0.854, 22.323], [8.691, 8.784, 14.06], [6.089, 4.353, 22.321], [2.655, 6.526, 16.31], [2.612, 3.1, 16.523], [2.243, 8.169, 11.422], [0.708, 4.04, 14.375], [2.893, 9.312, 16.282], [-0.01, 9.654, 16.712], [9.744, 4.74, 15.055], [1.206, 8.016, 14.502], [0.032, 0.7, 15.852], [10.248, 7.998, 12.98], [3.352, 7.321, 14.303], [8.786, 3.916, 16.264]]}, "notes_on_the_results": {"known_limit": "Where our DFT code holds a lanthanide's 4f shell in the core, it uses pslibrary's PAW files with an added f projector. That projector was set by agreement with VASP, so a repeat in VASP isn't wholly independent. "}, "run_times": ["melt and quench of 2 cells with the learned potential PET-MAD, 64 runs (154 atoms): 1,965 to 4,939 s each on 4 vCPUs (AMD EPYC, Intel Xeon).", "r²SCAN relaxation in our DFT code, 126 runs (154 atoms): 100 to 594 s each on 16 vCPUs (AMD EPYC, Intel Xeon).", "HSE06 single point in our DFT code, 4 runs (154 atoms): 413 to 609 s each on 16 vCPUs (AMD EPYC)."]}